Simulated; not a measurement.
{"formula": "CaLaSe2", "space_group": "I4_1/amd", "property": "relaxed structure and formation energy", "method": {"name": "r²SCAN+rVV10", "program": "dft"}, "notes": ["A learned potential took the relaxation's first steps, and DFT finished it. No distortion of lower symmetry was looked for, except any that an order of spins or orbitals brings, so the crystal may be unstable against one.", "The hull is built from a list of measured and predicted phases of these elements, in the same method. Most of those were relaxed by a learned potential and then loosely by DFT, which in a few left the potential's cell as it was.", "The states at the Fermi level are averaged over about 0.1 eV.", "The formation energy is relative to fcc Ca, double hcp La and trigonal Se.", "Our list of phases has no other structure of this formula, so none was compared."], "values": {"formation_energy_eV_per_atom": -2.253, "energy_above_hull_meV_per_atom": 53, "cohesive_energy_eV_per_atom": 5.21, "band_gap_eV": 0.0, "states_at_fermi_level_per_eV_per_atom": 0.39, "unenhanced_sommerfeld_coefficient_mJ_per_K2_per_mol_of_atoms": 0.93, "density_g_per_cm3": 5.18, "volume_Å3_per_atom": 27.01, "magnetic_order": "none", "dimensions_of_bonding": 3, "is_polar": false, "nearest_neighbours_Å": {"Ca–Se": 2.92, "La–Se": 3.0}, "neighbours": {"Ca": "6 Se (2 at 2.92 and 4 at 3.00 Å) [CaSe₆ octahedron]", "La": "6 Se (4 at 3.00 and 2 at 3.07 Å) [LaSe₆ octahedron]", "Se": "3 Ca (1 at 2.92 and 2 at 3.00 Å) and 3 La (2 at 3.00 and 1 at 3.07 Å)"}, "lowest_mixture_of_other_formulas": [{"formula": "CaSe", "space_group": "Fm-3m", "share_of_atoms": 0.5, "formation_energy_eV_per_atom": -2.337, "structure_is_from": "the Materials Project"}, {"formula": "LaSe", "space_group": "Fm-3m", "share_of_atoms": 0.5, "formation_energy_eV_per_atom": -2.274, "structure_is_from": "the Materials Project"}], "energy_above_that_mixture_meV_per_atom": 53}, "structure": {"origin_choice": 2, "cell": {"a": 6.007, "c": 11.979}, "sites": [["Ca", "4a", 0, 0.75, 0.125], ["La", "4b", 0, 0.25, 0.375], ["Se", "8e", 0, 0.25, 0.1191]], "relaxed_in": "r²SCAN+rVV10", "before_relaxation": {"source": "a calculated one from the Alexandria database", "space_group": "I4_1/amd", "origin_choice": 2, "cell": {"a": 6.042, "c": 12.053}, "sites": [["Ca", "4a", 0, 0.75, 0.125], ["La", "4b", 0, 0.25, 0.375], ["Se", "8e", 0, 0.25, 0.1201]]}}, "notes_on_the_results": {"notes": ["Through its 6 Se, Ca shares edges with 4 Ca and 8 La, and corners with 4 Ca (Ca–Se–Ca 177°) and 2 La. Through its 6 Se, La shares edges with 8 Ca and 4 La, and corners with 2 Ca and 4 La (La–Se–La 177°).", "No lower state came from starting with parallel or opposed spins."], "on_the_method": {"known_error": "On compounds with a large volume per atom in our tests, it missed measured formation enthalpies by 0.06 eV per atom and volumes by 1.7% on average. Its competing phases and elements may have used any of our builds. Put on one zero, their energies agreed within 0.13 meV per atom in nine of ten, but about one magnetic run in fifty ended in another state."}}, "run_times": {"relaxation_and_ground_state": ["The learned potential PET-MAD, first guess at the structure, which DFT may not use (8 atoms): 13 s on 4 vCPUs (AMD EPYC).", "r²SCAN+rVV10 single point, 9 runs (8 atoms): from 8 s (6×6×6 k-mesh, light settings) to 22 s (432 k-points) on 4 vCPUs, summing to 2.2 min.", "r²SCAN+rVV10 single point, 4 runs (16 atoms, spin-polarised, light settings): from 10 s (72 k-points) to 12 s (108 k-points) on 16 vCPUs (AMD EPYC), summing to 45 s.", "r²SCAN+rVV10 relaxation (8 atoms, 200 k-points, 5 steps): 8 s on 16 vCPUs (AMD EPYC).", "r²SCAN+rVV10 single point with band energies (8 atoms, 200 k-points, bands at 112 k-points): 10 s on 16 vCPUs (AMD EPYC).", "Together these used 27 vCPU-minutes."]}}